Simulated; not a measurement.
{"molecule": "CMe", "what": "The cross section and rate for the ionisation of methylcarbon by electrons, with its polarisability, in the gas", "formula": "C2H3", "ligands": {"Me": "methyl"}, "about": "Each species is calculated as one molecule in vacuum, in its lowest form found. Molecules are chosen to fill series, and some have never been made.", "series": ["The ions of MMe, in the gas", "The ions of CX, in the gas"], "method": {"structure": "The lowest form found of the neutral, a doublet, from starts that the learned potential OrbMol-v2 proposed. It was relaxed in ωB97X-D3(BJ), in PySCF.", "cross_section": "The binary-encounter-Bethe (BEB) model of Kim and Rudd (Phys. Rev. A 50, 3954), a formula with no fitted constant, on the binding and kinetic energies of Hartree–Fock orbitals from PySCF 2.15.1. Those are in def2-TZVP. The level with the largest share (99%) of the orbital that ωB97X-D3(BJ)'s ion lacks is moved to ωB97M-V's vertical ionisation energy, as is any that lies above that, and the others keep Hartree–Fock's energies, which are often too deep. The rates depend strongly on those levels, so they're rougher than the peak. It's the total over all the ions that a collision gives, but leaves out excitation followed by autoionisation. Orbitals of like energies are listed together.", "on_G₀W₀'s_levels": "The same sum, on ωB97X-D3(BJ)'s orbitals in that basis, with their binding energies from PySCF's G₀W₀ (density-fitted, by analytic continuation), and with no level moved. Each estimates a band of the photoelectron spectrum, without spin–orbit coupling, though beyond about 20 eV a real band often breaks up into satellites. Levels that DFT puts deeper than 40 eV only keep DFT's energies, and are marked so. A level's make-up is Löwdin's, in the free atoms' orbitals. Each spin has levels of its own, which only roughly stand for the ion's multiplets.", "dipole_and_polarisability": "ωB97M-V without its VV10 term, in PySCF, with all electrons in x2c-TZVPPall and diffuse functions. The polarisability is the electronic part alone, from the dipole in small static fields."}, "checks_against_measurements": ["On 13 measured peak cross sections of main-group molecules (etchants, CO2 and halides of Si, Ga, Ge and Sn), BEB on Hartree–Fock's levels is off by a mean of 1.54 Å² (20.6%), and it misses the limits that were set beforehand (20% in values, 50% in their differences, and 85% of those with the right sign). Its mean signed error is -9.8%, and its largest is 3.71 Å². Its differences between related molecules are 38% off, and 10 of the 11 that are clearly not zero have the right sign. On those 13, BEB on G₀W₀'s levels is off by 22.7%, and misses the limits too. On 7 more (alcohols, oxides of nitrogen and C2H2), which are too few to judge, the two are off by 12.5% and 20.6%, or 16.1% and 19.5% with a rough value for SiMe4.", "The rates, and the cross sections away from the peak, aren't checked.", "On 240 measured photoelectron bands up to 20 eV, of 50 small closed-shell molecules with no metal (matched in order), G₀W₀ is off by a mean of 0.24 eV (1.6%) and at most 1.0 eV, which passes the limit of 3% that was set beforehand. On 58 measured first bands of closed shells, many with heavy atoms, G₀W₀ is off by a mean of 0.15 eV (1.3%) and at most 0.5 eV, which passes the limit of 3% that was set beforehand. Radicals' aren't checked.", "On 16 measured polarisabilities (of hydrides, halides, three metallocenes and OsO4), ωB97M-V is off by a mean of 0.31 Å³ (3.6%), which passes the limit of 6% that was set beforehand, as do its trends. It had no case like this one, so this counts as unchecked."], "vertical_ionisation_energy_eV": {"ωB97M-V": 8.62, "PBE0-D3(BJ)": 8.86, "r²SCAN-D4": 8.91, "B2GP-PLYP-D3(BJ)": 8.78, "CCSD(T)": 8.69}, "Hartree–Fock_orbitals_[binding_eV,kinetic_eV,electrons]": [[10.0, 34.4, 1, "moved to the ionisation energy"], [11.3, 35.3, 1], [12.4, 36.5, 1], [15.9, 25.9, 3], [16.9, 25.7, 1], [18.8, 37.2, 1], [20.6, 37.9, 1], [28.0, 37.1, 1], [28.8, 37.7, 1], [306.4, 436.1, 4]], "BEB_cross_section_Å²": {"10 eV": 0.126, "12 eV": 0.339, "15 eV": 0.8, "20 eV": 1.78, "30 eV": 3.37, "50 eV": 4.69, "70 eV": 4.96, "100 eV": 4.81, "200 eV": 3.79, "500 eV": 2.21, "1000 eV": 1.33}, "its_peak": {"eV": 73, "Å²": 4.96}, "BEB_rate_coefficient_for_Maxwellian_electrons_m³_per_s": {"kT = 2 eV": {"value": 1.8e-16, "with_the_methods'_highest_and_lowest_ionisation_energies": [1.5e-16, 1.8e-16]}, "kT = 3 eV": {"value": 1.2e-15, "with_the_methods'_highest_and_lowest_ionisation_energies": [1.1e-15, 1.2e-15]}, "kT = 5 eV": {"value": 7e-15, "with_the_methods'_highest_and_lowest_ionisation_energies": [6.6e-15, 7e-15]}, "kT = 10 eV": {"value": 3.5e-14, "with_the_methods'_highest_and_lowest_ionisation_energies": [3.4e-14, 3.5e-14]}}, "on_G₀W₀'s_levels": {"G₀W₀_levels_[binding_eV,kinetic_eV,electrons,make-up]": [[8.9, 34.4, 1, "86% C 2p"], [10.7, 36.7, 1, "62% C 2p, 30% C 2s"], [11.5, 37.6, 1, "65% C 2p, 26% C 2s"], [15.5, 26.5, 3, "62% C 2p, 32% H 1s"], [16.1, 26.2, 1, "65% C 2p, 31% H 1s"], [18.0, 38.1, 1, "46% C 2p, 35% C 2s"], [18.8, 38.8, 1, "40% C 2p, 40% C 2s"], [25.3, 38.0, 2, "62% C 2s, 24% H 1s"], [280.6, 435.6, 4, "100% C 1s", "DFT's"]], "BEB_cross_section_Å²": {"10 eV": 0.0921, "12 eV": 0.347, "15 eV": 0.849, "20 eV": 1.95, "30 eV": 3.64, "50 eV": 5.0, "70 eV": 5.26, "100 eV": 5.09, "200 eV": 3.99, "500 eV": 2.32, "1000 eV": 1.4}, "its_peak": {"eV": 72, "Å²": 5.27}, "BEB_rate_coefficient_for_Maxwellian_electrons_m³_per_s": {"kT = 2 eV": 1.7e-16, "kT = 3 eV": 1.2e-15, "kT = 5 eV": 7.4e-15, "kT = 10 eV": 3.7e-14}, "agreement": "Its first level, at 8.90 eV, is 3% above ωB97M-V's vertical ionisation energy. Its peak is 6% above that on Hartree–Fock's levels, and its rate at kT = 3 eV is 3% above theirs."}, "in_ωB97M-V": {"dipole_moment_D": 2.65, "mean_polarisability_Å³": 4.12}, "atoms_in_ωB97X-D3(BJ)_Å": "C 0.000 0.000 0.000; C -0.770 0.232 -1.196; H -1.275 -0.761 -1.182; H -1.559 0.994 -1.135; H -0.210 0.294 -2.139", "run_times": ["ωB97X-D3(BJ) relaxations of a neutral species, with its vibrations, and its single points in four functionals and with spin–orbit coupling, and its ions at that structure, its Hartree–Fock orbitals and its dipole in small fields, in PySCF (5 atoms): 106 s on 4 vCPUs (AMD EPYC).", "ωB97X-D3(BJ) single points of a neutral and its cation, with the neutral's Hartree–Fock orbitals and G0W0 levels, in PySCF (5 atoms): 9 s on 4 vCPUs (AMD EPYC)."]}